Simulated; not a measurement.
{"material": "Au₃Cu on Ge(001)", "family": "metallic compounds on silicon and germanium", "design": {"semiconductor": "Ge", "face": "(001)", "contact": "Au3Cu"}, "name": "Au₃Cu on Ge(001)", "semiconductor": "Ge", "semiconductor_face": "(001)", "contact": "Au3Cu", "contact_structure": "relaxed from COD 1510492", "contact_space_group": "Pm-3m", "spin": "none, so any magnetic order is left out", "terminating_element": null, "segregated_element": null, "method": "Periodic cells of alternating semiconductor and contact, each with two interfaces and its own orientation of the contact, which takes the strain. The learned potential PET-MAD chose each cell's endings and arrangement. Our DFT code then relaxed all but the semiconductor's middle in r²SCAN (PAW, 480 eV). A barrier joins r²SCAN's Fermi level to the bulk's HSE06 band edges through the electrostatic potential in that middle, with spin–orbit coupling in the valence edge. It and the interface energy are means of the cell's two interfaces. The interface energy is against the bulk semiconductor and the strained contact, whose strain energy is the learned potential's, at the chemical potentials given, which are in the middle of any range that is left free, and against the pure element for any added atoms. That with no reservoir has each cell at the potentials that favour it least, of those that the two crystals allow. A relaxation has settled once its forces are under 0.12 eV/Å and the next step promises under 0.03 eV, or once they are under 0.35 eV/Å and two steps have gained under 0.03 eV.", "check_against_measurements": {"summary": "This method failed its comparison with measurements on such contacts. Against published barriers of 12 compound contacts on Si and Ge, half of them sputtered nitrides and most with one reading, it was 0.30 eV off (root mean square). The difference between two contacts was 0.36 eV off, which is worse than the 0.26 eV of predicting none, and had the right sign in only 7 of 18 pairs that differ by 0.2 eV or more. Three of the nitrides, including the worst miss, had an amorphous layer at the interface, which the calculation lacks, but it fails without them too. SiGe and interface energies are unchecked. So these values are this method's, and aren't known to be a real contact's.", "properties": {}}, "known_limit": "In the comparison with measurements, six of the seven contacts on Ge whose electron barriers were calculated under 0.35 eV measure 0.49 to 0.60 eV. So a low calculated electron barrier on Ge, or a high one for holes, is probably not a real contact's.", "notes": ["every interface is clean and at 0 K; the search lets the outer 3 to 4 Å of each crystal mix, which for a reactive metal can take up most or all of the contact, as that may be only 11 Å thick", "the search is short and can miss the lowest arrangement, and the barriers have no image lowering or band bending", "the k-mesh is shifted to leave out the zone's centre, so states at a band's very edge aren't sampled; a negative barrier means that the Fermi level lies in the band, and its size is rough", "VASP supplied the band edges' small steps from the k-mesh to the true extrema, and the spin–orbit shift"], "caution": "Some of these results are doubtful; see the notes after them.", "electron_barrier_eV": 0.61, "hole_barrier_eV": 0.05, "hse06_band_gap_eV": 0.65, "interface_energy_J_per_m2": 0.57, "interface_energy_with_no_reservoir_J_per_m2": 0.58, "values_are": "means over the cells", "cells_without_a_result": 0, "barrier_standard_error_eV": 0.08, "barrier_standard_error_is": "from the 0.14 eV by which such a contact's cells usually scatter", "chemical_potentials_against_the_elements_eV": {"Ge": 0.0, "Au": -0.01, "Cu": -0.05}, "cells": [{"contact_face": "(100)", "contact_strains_percent": [0.1, 0.1], "area_angstrom2": 64.4, "formula": "Au40Cu12Ge76", "electron_barrier_eV": 0.53, "hole_barrier_eV": 0.12, "interface_energy_J_per_m2": 0.35, "k_mesh": [4, 4, 1], "largest_force_eV_per_angstrom": 0.064, "relaxation_settled": true, "thickest_mixed_layer_angstrom": 0.0, "contact_atoms": 52, "contact_atoms_over_3.6_angstrom_from_the_semiconductors": 34, "structure_from_the_learned_potential": {"lattice_angstrom": [[8.027, 0.0, 0.0], [0.0, 8.027, 0.0], [-4.023, 3.995, 40.927]], "species": ["Au", "Au", "Au", "Au", "Au", "Au", "Au", "Au", "Cu", "Cu", "Au", "Au", "Au", "Au", "Ge", "Ge", "Ge", "Ge", "Ge", "Ge", "Ge", "Ge", "Ge", "Ge", "Ge", "Ge", "Ge", "Ge", "Ge", "Ge", "Ge", "Ge", "Ge", "Ge", "Ge", "Ge", "Ge", "Ge", "Ge", "Ge", "Ge", "Ge", "Ge", "Ge", "Ge", "Ge", "Ge", "Ge", "Ge", "Ge", "Ge", "Ge", "Ge", "Ge", "Ge", "Ge", "Ge", "Ge", "Ge", "Ge", "Ge", "Ge", "Ge", "Ge", "Ge", "Ge", "Ge", "Ge", "Ge", "Ge", "Ge", "Ge", "Ge", "Ge", "Ge", "Ge", "Ge", "Ge", "Ge", "Ge", "Ge", "Ge", "Ge", "Ge", "Ge", "Ge", "Ge", "Ge", "Ge", "Ge", "Au", "Au", "Au", "Au", "Cu", "Cu", "Au", "Au", "Au", "Au", "Au", "Au", "Au", "Au", "Cu", "Au", "Cu", "Au", "Cu", "Au", "Cu", "Au", "Au", "Au", "Au", "Au", "Au", "Au", "Au", "Au", "Cu", "Au", "Cu", "Au", "Cu", "Au", "Cu", "Au"], "cartesian_positions_angstrom": [[2.012, 6.03, -16.491], [2.027, 2.017, -16.49], [6.024, 2.017, -16.489], [6.041, 6.031, -16.49], [8.038, 0.052, -16.409], [8.038, 3.985, -16.408], [4.025, 4.065, -16.409], [4.025, 7.999, -16.407], [8.043, 6.032, -14.625], [4.022, 2.019, -14.624], [6.029, 8.035, -14.358], [2.015, 4.023, -14.358], [6.027, 4.025, -14.358], [2.014, 8.037, -14.358], [4.022, 0.044, -12.853], [4.021, 3.986, -12.851], [8.034, 7.999, -12.851], [8.034, 4.058, -12.852], [8.036, 2.015, -11.445], [4.022, 6.028, -11.444], [4.023, 2.014, -11.363], [8.036, 6.028, -11.363], [6.009, 6.027, -9.976], [1.996, 2.013, -9.976], [2.034, 6.027, -9.975], [6.048, 2.014, -9.975], [6.024, 4.02, -8.542], [2.011, 4.02, -8.542], [2.011, 8.033, -8.542], [6.024, 8.033, -8.542], [8.03, 4.022, -7.113], [4.016, 4.013, -7.112], [8.03, 8.027, -7.113], [4.016, 0.009, -7.113], [4.014, 6.024, -5.688], [4.014, 2.011, -5.683], [0.001, 6.024, -5.683], [0.001, 2.011, -5.688], [6.02, 2.007, -4.257], [6.02, 6.02, -4.257], [2.007, 2.007, -4.257], [2.007, 6.02, -4.257], [6.02, 4.013, -2.838], [6.02, 8.027, -2.838], [2.007, 4.013, -2.838], [2.007, 8.027, -2.838], [0.0, 0.0, -1.419], [0.0, 4.013, -1.419], [4.013, 0.0, -1.419], [4.013, 4.013, -1.419], [0.0, 2.007, 0.0], [0.0, 6.02, 0.0], [4.013, 2.007, 0.0], [4.013, 6.02, 0.0], [2.007, 6.02, 1.419], [2.007, 2.007, 1.419], [6.02, 6.02, 1.419], [6.02, 2.007, 1.419], [2.007, 8.027, 2.838], [2.007, 4.013, 2.838], [6.02, 8.027, 2.838], [6.02, 4.013, 2.838], [4.013, 4.013, 4.257], [4.013, 0.0, 4.257], [8.027, 4.013, 4.257], [8.027, 0.0, 4.257], [4.011, 6.02, 5.687], [4.01, 2.006, 5.683], [8.024, 6.02, 5.686], [8.023, 2.006, 5.682], [2.002, 2.003, 7.106], [6.016, 2.002, 7.107], [6.017, 6.016, 7.115], [2.002, 6.016, 7.115], [6.012, 4.004, 8.54], [2.0, 4.004, 8.54], [6.012, 8.026, 8.539], [1.999, 8.027, 8.539], [4.005, 3.969, 9.973], [8.017, 0.03, 9.972], [4.004, 0.03, 9.972], [8.018, 3.969, 9.974], [4.004, 6.012, 11.346], [8.018, 6.013, 11.348], [8.019, 1.998, 11.45], [4.005, 1.998, 11.45], [6.008, 6.015, 12.805], [1.997, 6.015, 12.805], [6.011, 1.999, 12.886], [1.998, 1.999, 12.886], [6.013, 4.025, 14.336], [2.003, 4.025, 14.336], [6.012, 8.003, 14.339], [2.002, 8.003, 14.339], [-0.002, 6.013, 14.588], [4.011, 6.018, 14.594], [6.015, 2.0, 16.304], [2.008, 2.0, 16.305], [6.024, 6.012, 16.419], [2.002, 6.012, 16.419], [-0.002, 0.03, 16.449], [-0.002, 3.97, 16.449], [4.012, 3.977, 16.452], [4.012, 0.023, 16.454], [-0.001, 2.002, 18.412], [2.006, 3.978, 18.428], [-0.001, 6.015, 18.44], [2.005, 8.049, 18.428], [4.013, 2.002, 18.411], [6.021, 3.978, 18.428], [4.013, 6.014, 18.441], [6.02, 8.049, 18.428], [0.001, 4.002, 20.443], [2.005, 1.999, 20.45], [0.0, 8.024, 20.443], [2.008, 6.012, 20.434], [4.014, 4.008, 20.443], [6.021, 1.999, 20.45], [4.013, 8.018, 20.443], [6.018, 6.012, 20.433], [0.001, 2.002, 22.482], [2.007, 4.008, 22.456], [0.001, 6.015, 22.434], [2.008, 8.018, 22.456], [4.014, 2.002, 22.438], [6.021, 4.009, 22.456], [4.014, 6.015, 22.479], [6.02, 8.017, 22.456]]}, "structure_relaxed_in_r2scan": {"lattice_angstrom": [[8.027, 0.0, 0.0], [0.0, 8.027, 0.0], [-4.021, 3.996, 40.885]], "species": ["Au", "Au", "Au", "Au", "Au", "Au", "Au", "Au", "Cu", "Cu", "Au", "Au", "Au", "Au", "Ge", "Ge", "Ge", "Ge", "Ge", "Ge", "Ge", "Ge", "Ge", "Ge", "Ge", "Ge", "Ge", "Ge", "Ge", "Ge", "Ge", "Ge", "Ge", "Ge", "Ge", "Ge", "Ge", "Ge", "Ge", "Ge", "Ge", "Ge", "Ge", "Ge", "Ge", "Ge", "Ge", "Ge", "Ge", "Ge", "Ge", "Ge", "Ge", "Ge", "Ge", "Ge", "Ge", "Ge", "Ge", "Ge", "Ge", "Ge", "Ge", "Ge", "Ge", "Ge", "Ge", "Ge", "Ge", "Ge", "Ge", "Ge", "Ge", "Ge", "Ge", "Ge", "Ge", "Ge", "Ge", "Ge", "Ge", "Ge", "Ge", "Ge", "Ge", "Ge", "Ge", "Ge", "Ge", "Ge", "Au", "Au", "Au", "Au", "Cu", "Cu", "Au", "Au", "Au", "Au", "Au", "Au", "Au", "Au", "Cu", "Au", "Cu", "Au", "Cu", "Au", "Cu", "Au", "Au", "Au", "Au", "Au", "Au", "Au", "Au", "Au", "Cu", "Au", "Cu", "Au", "Cu", "Au", "Cu", "Au"], "cartesian_positions_angstrom": [[2.009, 6.03, -16.478], [2.019, 2.017, -16.467], [6.022, 2.017, -16.466], [6.033, 6.03, -16.478], [8.034, 0.04, -16.41], [8.034, 3.995, -16.409], [4.021, 4.061, -16.391], [4.021, 8.0, -16.39], [8.035, 6.031, -14.633], [4.02, 2.017, -14.624], [6.028, 8.025, -14.354], [2.011, 4.034, -14.354], [6.028, 4.035, -14.354], [2.011, 8.027, -14.354], [4.02, 0.048, -12.845], [4.02, 3.981, -12.844], [8.033, 8.003, -12.841], [8.033, 4.053, -12.841], [8.031, 2.014, -11.436], [4.018, 6.028, -11.446], [4.018, 2.014, -11.362], [8.031, 6.028, -11.368], [6.006, 6.026, -9.98], [1.993, 2.013, -9.974], [2.029, 6.026, -9.98], [6.042, 2.013, -9.974], [6.023, 4.02, -8.547], [2.01, 4.02, -8.547], [2.01, 8.031, -8.547], [6.022, 8.031, -8.547], [8.029, 4.023, -7.118], [4.016, 4.012, -7.118], [8.029, 8.024, -7.118], [4.015, 0.008, -7.118], [4.014, 6.023, -5.691], [4.014, 2.01, -5.684], [0.001, 6.023, -5.684], [0.001, 2.01, -5.692], [6.02, 2.007, -4.257], [6.02, 6.02, -4.257], [2.007, 2.007, -4.257], [2.007, 6.02, -4.257], [6.02, 4.013, -2.838], [6.02, 8.027, -2.838], [2.007, 4.013, -2.838], [2.007, 8.027, -2.838], [0.0, 0.0, -1.419], [0.0, 4.013, -1.419], [4.013, 0.0, -1.419], [4.013, 4.013, -1.419], [0.0, 2.007, 0.0], [0.0, 6.02, 0.0], [4.013, 2.007, 0.0], [4.013, 6.02, 0.0], [2.007, 6.02, 1.419], [2.007, 2.007, 1.419], [6.02, 6.02, 1.419], [6.02, 2.007, 1.419], [2.007, 8.027, 2.838], [2.007, 4.013, 2.838], [6.02, 8.027, 2.838], [6.02, 4.013, 2.838], [4.013, 4.013, 4.257], [4.013, 0.0, 4.257], [8.027, 4.013, 4.257], [8.027, 0.0, 4.257], [4.012, 6.019, 5.69], [4.012, 2.006, 5.682], [8.025, 6.019, 5.689], [8.026, 2.006, 5.68], [2.004, 2.004, 7.105], [6.02, 2.004, 7.105], [6.019, 6.018, 7.122], [2.005, 6.018, 7.122], [6.018, 4.002, 8.54], [2.004, 4.002, 8.54], [6.018, 8.032, 8.54], [2.004, 8.032, 8.54], [4.011, 3.968, 9.964], [8.024, 0.034, 9.968], [4.011, 0.036, 9.964], [8.024, 3.97, 9.968], [4.011, 6.015, 11.325], [8.024, 6.015, 11.338], [8.023, 2.002, 11.45], [4.01, 2.002, 11.449], [6.009, 6.014, 12.78], [2.013, 6.013, 12.78], [6.017, 2.0, 12.882], [2.002, 2.0, 12.882], [6.02, 4.036, 14.347], [2.004, 4.036, 14.347], [6.02, 7.99, 14.347], [2.004, 7.99, 14.347], [-0.002, 6.013, 14.631], [4.011, 6.014, 14.635], [6.02, 1.999, 16.316], [2.004, 1.999, 16.315], [6.018, 6.012, 16.456], [2.006, 6.012, 16.456], [-0.002, 0.032, 16.452], [-0.001, 3.967, 16.452], [4.012, 3.976, 16.461], [4.012, 0.022, 16.462], [-0.0, 2.0, 18.431], [2.004, 3.956, 18.43], [-0.001, 6.013, 18.44], [2.004, 8.069, 18.431], [4.013, 2.0, 18.417], [6.021, 3.956, 18.43], [4.013, 6.013, 18.452], [6.021, 8.069, 18.431], [-0.0, 4.011, 20.442], [2.003, 1.999, 20.459], [-0.0, 8.014, 20.442], [2.011, 6.012, 20.389], [4.013, 4.016, 20.446], [6.023, 1.999, 20.459], [4.013, 8.009, 20.446], [6.015, 6.012, 20.388], [0.0, 2.0, 22.491], [2.001, 4.022, 22.439], [-0.0, 6.014, 22.399], [2.002, 8.004, 22.439], [4.013, 2.001, 22.416], [6.025, 4.022, 22.438], [4.013, 6.014, 22.475], [6.025, 8.004, 22.439]]}}, {"contact_face": "(100)", "contact_strains_percent": [0.1, 0.1], "area_angstrom2": 80.5, "formula": "Au55Cu15Ge79", "electron_barrier_eV": 0.63, "hole_barrier_eV": 0.02, "interface_energy_J_per_m2": 0.72, "rough_electron_barriers_at_the_semiconductors_upper_and_lower_faces_from_the_field_in_its_middle_eV": [0.71, 0.55], "k_mesh": [4, 4, 1], "largest_force_eV_per_angstrom": 0.045, "relaxation_settled": true, "thickest_mixed_layer_angstrom": 2.2, "contact_atoms": 70, "contact_atoms_over_3.6_angstrom_from_the_semiconductors": 43, "structure_from_the_learned_potential": {"lattice_angstrom": [[4.013, 8.027, 0.0], [-8.027, 4.013, 0.0], [-1.593, 0.798, 37.281]], "species": ["Cu", "Cu", "Cu", "Cu", "Au", "Au", "Au", "Cu", "Au", "Au", "Au", "Au", "Au", "Au", "Au", "Au", "Au", "Au", "Au", "Au", "Ge", "Ge", "Ge", "Ge", "Ge", "Ge", "Ge", "Ge", "Ge", "Ge", "Ge", "Ge", "Ge", "Ge", "Ge", "Ge", "Ge", "Ge", "Ge", "Ge", "Ge", "Ge", "Ge", "Ge", "Ge", "Ge", "Ge", "Ge", "Ge", "Ge", "Ge", "Ge", "Ge", "Ge", "Ge", "Ge", "Ge", "Ge", "Ge", "Ge", "Ge", "Ge", "Ge", "Ge", "Ge", "Ge", "Ge", "Ge", "Ge", "Ge", "Ge", "Ge", "Ge", "Ge", "Ge", "Ge", "Ge", "Ge", "Ge", "Ge", "Ge", "Ge", "Ge", "Ge", "Ge", "Ge", "Ge", "Ge", "Ge", "Ge", "Ge", "Ge", "Ge", "Ge", "Ge", "Ge", "Au", "Au", "Ge", "Au", "Au", "Au", "Au", "Au", "Au", "Au", "Au", "Ge", "Ge", "Au", "Au", "Au", "Au", "Au", "Cu", "Cu", "Cu", "Cu", "Cu", "Au", "Au", "Au", "Au", "Au", "Au", "Au", "Au", "Au", "Au", "Cu", "Au", "Cu", "Au", "Cu", "Au", "Cu", "Au", "Cu", "Au", "Au", "Au", "Au", "Au", "Au", "Au", "Au", "Au", "Au", "Au"], "cartesian_positions_angstrom": [[-5.21, 3.629, -15.326], [-4.371, 9.273, -15.226], [0.36, 2.832, -15.225], [1.183, 8.444, -15.193], [0.711, 5.729, -15.208], [-2.496, 3.174, -15.18], [-4.744, 6.36, -15.169], [-2.038, 6.07, -15.063], [0.028, 0.031, -15.15], [-1.566, 8.852, -15.122], [2.017, 4.087, -13.405], [-0.909, 4.364, -13.242], [-3.837, 4.491, -13.178], [-2.311, 10.712, -13.178], [2.488, 6.808, -13.195], [-0.341, 7.432, -13.104], [-1.588, 1.511, -13.119], [-6.625, 5.424, -13.106], [-3.204, 7.801, -13.067], [0.016, 10.004, -11.701], [-4.016, 9.647, -11.457], [-3.92, 6.139, -11.325], [0.008, 2.736, -11.341], [-0.063, 5.741, -11.251], [-1.916, 10.045, -10.118], [-2.082, 2.028, -10.107], [-5.996, 6.134, -9.987], [2.035, 5.93, -9.958], [-2.014, 6.001, -9.803], [-6.042, 4.031, -8.653], [2.038, 8.04, -8.649], [-1.962, 8.093, -8.544], [-2.066, 3.947, -8.5], [-5.993, 8.029, -8.428], [4.018, 8.034, -7.17], [0.052, 8.041, -7.14], [-4.078, 4.01, -7.119], [-0.031, 3.995, -7.085], [-3.956, 8.05, -7.073], [-0.003, 10.035, -5.687], [-4.01, 6.018, -5.683], [-4.008, 10.065, -5.684], [0.0, 1.987, -5.684], [-0.001, 6.029, -5.693], [2.007, 6.02, -4.257], [-2.007, 2.007, -4.257], [-2.007, 6.02, -4.257], [-2.007, 10.033, -4.257], [-6.02, 6.02, -4.257], [2.007, 8.027, -2.838], [-2.007, 4.013, -2.838], [-2.007, 8.027, -2.838], [-6.02, 4.013, -2.838], [-6.02, 8.027, -2.838], [-4.013, 8.027, -1.419], [0.0, 0.0, -1.419], [0.0, 4.013, -1.419], [0.0, 8.027, -1.419], [-4.013, 4.013, -1.419], [-4.013, 10.033, 0.0], [0.0, 2.007, 0.0], [0.0, 6.02, 0.0], [0.0, 10.033, 0.0], [-4.013, 6.02, 0.0], [-2.007, 6.02, 1.419], [-2.007, 10.033, 1.419], [-6.02, 6.02, 1.419], [2.007, 6.02, 1.419], [-2.007, 2.007, 1.419], [-2.007, 8.027, 2.838], [-6.02, 4.013, 2.838], [-6.02, 8.027, 2.838], [2.007, 8.027, 2.838], [-2.007, 4.013, 2.838], [0.0, 4.013, 4.257], [0.0, 8.027, 4.257], [-4.013, 4.013, 4.257], [-4.013, 8.027, 4.257], [0.0, 0.0, 4.257], [0.007, 6.009, 5.693], [-0.026, 10.044, 5.675], [-3.995, 6.008, 5.675], [-4.027, 10.043, 5.694], [-0.003, 2.006, 5.702], [-2.05, 2.024, 7.107], [-5.985, 5.99, 7.107], [-2.022, 10.049, 7.118], [-2.0, 5.992, 7.119], [2.001, 6.016, 7.144], [-2.009, 8.019, 8.493], [-5.916, 7.983, 8.539], [1.891, 8.058, 8.546], [-5.981, 4.008, 8.602], [-2.052, 4.004, 8.601], [-0.06, 0.244, 9.889], [0.052, 3.761, 9.888], [-3.948, 7.948, 10.022], [-0.077, 8.101, 10.031], [-4.017, 4.005, 10.214], [0.004, 2.002, 11.706], [-5.161, 5.676, 11.9], [-2.861, 2.334, 11.908], [-2.02, 8.015, 11.968], [-1.612, 10.772, 12.033], [-4.384, 11.033, 12.012], [0.376, 5.013, 12.01], [-2.396, 5.258, 12.039], [1.049, 7.596, 12.229], [-5.046, 8.454, 12.231], [-6.469, 7.122, 13.953], [-1.545, 0.904, 13.958], [-0.752, 6.56, 14.024], [-3.242, 9.512, 14.035], [-4.017, 4.011, 14.044], [-6.807, 4.402, 13.96], [-1.209, 3.624, 13.96], [-3.622, 6.805, 14.025], [-0.39, 9.263, 14.042], [2.01, 6.025, 14.085], [-4.84, 8.409, 16.064], [0.401, 4.817, 15.984], [0.828, 7.655, 16.072], [-2.004, 8.028, 16.087], [-5.63, 2.813, 16.034], [-4.408, 11.247, 15.989], [0.007, 2.012, 16.022], [-2.802, 2.424, 16.056], [-2.386, 5.226, 16.009], [-5.21, 5.614, 16.06], [2.001, 6.028, 18.048], [-6.443, 7.24, 18.058], [-0.394, 9.24, 18.062], [-0.784, 6.403, 18.058], [-6.819, 4.428, 18.054], [-3.235, 9.657, 18.052], [-1.193, 3.627, 18.053], [-1.578, 0.814, 18.055], [-3.611, 6.824, 18.059], [-3.993, 4.019, 18.063], [-4.819, 8.445, 20.093], [0.413, 4.832, 20.115], [0.814, 7.638, 20.074], [-2.028, 8.04, 20.048], [-5.618, 2.8, 20.054], [-4.412, 11.243, 20.084], [-0.002, 2.035, 20.069], [-2.804, 2.41, 20.09], [-2.398, 5.22, 20.085], [-5.19, 5.632, 20.054]]}, "structure_relaxed_in_r2scan": {"lattice_angstrom": [[4.013, 8.027, 0.0], [-8.027, 4.013, 0.0], [-1.619, 0.817, 37.282]], "species": ["Cu", "Cu", "Cu", "Cu", "Au", "Au", "Au", "Cu", "Au", "Au", "Au", "Au", "Au", "Au", "Au", "Au", "Au", "Au", "Au", "Au", "Ge", "Ge", "Ge", "Ge", "Ge", "Ge", "Ge", "Ge", "Ge", "Ge", "Ge", "Ge", "Ge", "Ge", "Ge", "Ge", "Ge", "Ge", "Ge", "Ge", "Ge", "Ge", "Ge", "Ge", "Ge", "Ge", "Ge", "Ge", "Ge", "Ge", "Ge", "Ge", "Ge", "Ge", "Ge", "Ge", "Ge", "Ge", "Ge", "Ge", "Ge", "Ge", "Ge", "Ge", "Ge", "Ge", "Ge", "Ge", "Ge", "Ge", "Ge", "Ge", "Ge", "Ge", "Ge", "Ge", "Ge", "Ge", "Ge", "Ge", "Ge", "Ge", "Ge", "Ge", "Ge", "Ge", "Ge", "Ge", "Ge", "Ge", "Ge", "Ge", "Ge", "Ge", "Ge", "Ge", "Au", "Au", "Ge", "Au", "Au", "Au", "Au", "Au", "Au", "Au", "Au", "Ge", "Ge", "Au", "Au", "Au", "Au", "Au", "Cu", "Cu", "Cu", "Cu", "Cu", "Au", "Au", "Au", "Au", "Au", "Au", "Au", "Au", "Au", "Au", "Cu", "Au", "Cu", "Au", "Cu", "Au", "Cu", "Au", "Cu", "Au", "Au", "Au", "Au", "Au", "Au", "Au", "Au", "Au", "Au", "Au"], "cartesian_positions_angstrom": [[-5.189, 3.61, -15.339], [-4.345, 9.255, -15.221], [0.331, 2.814, -15.201], [1.189, 8.439, -15.215], [0.719, 5.744, -15.202], [-2.469, 3.22, -15.171], [-4.722, 6.333, -15.155], [-2.028, 6.053, -14.998], [0.049, 0.021, -15.149], [-1.592, 8.801, -15.138], [2.0, 4.056, -13.419], [-0.874, 4.358, -13.185], [-3.888, 4.463, -13.153], [-2.286, 10.703, -13.175], [2.542, 6.769, -13.198], [-0.284, 7.479, -13.109], [-1.644, 1.473, -13.11], [-6.689, 5.404, -13.058], [-3.221, 7.812, -13.017], [0.02, 9.965, -11.662], [-4.021, 9.644, -11.41], [-3.908, 6.106, -11.293], [0.025, 2.756, -11.293], [-0.084, 5.819, -11.224], [-1.924, 10.033, -10.083], [-2.052, 2.039, -10.083], [-5.966, 6.13, -9.951], [2.014, 5.948, -9.936], [-2.013, 6.011, -9.761], [-6.044, 4.026, -8.631], [2.041, 8.048, -8.627], [-1.98, 8.097, -8.51], [-2.065, 3.95, -8.486], [-6.0, 8.038, -8.418], [4.02, 8.035, -7.155], [0.05, 8.044, -7.136], [-4.077, 4.007, -7.111], [-0.028, 3.993, -7.08], [-3.973, 8.056, -7.059], [-0.004, 10.032, -5.683], [-4.012, 6.018, -5.681], [-4.011, 10.068, -5.676], [-0.0, 1.988, -5.68], [-0.003, 6.03, -5.694], [2.007, 6.02, -4.257], [-2.007, 2.007, -4.257], [-2.007, 6.02, -4.257], [-2.007, 10.033, -4.257], [-6.02, 6.02, -4.257], [2.007, 8.027, -2.838], [-2.007, 4.013, -2.838], [-2.007, 8.027, -2.838], [-6.02, 4.013, -2.838], [-6.02, 8.027, -2.838], [-4.013, 8.027, -1.419], [0.0, 0.0, -1.419], [0.0, 4.013, -1.419], [0.0, 8.027, -1.419], [-4.013, 4.013, -1.419], [-4.013, 10.033, 0.0], [0.0, 2.007, 0.0], [0.0, 6.02, 0.0], [0.0, 10.033, 0.0], [-4.013, 6.02, 0.0], [-2.007, 6.02, 1.419], [-2.007, 10.033, 1.419], [-6.02, 6.02, 1.419], [2.007, 6.02, 1.419], [-2.007, 2.007, 1.419], [-2.007, 8.027, 2.838], [-6.02, 4.013, 2.838], [-6.02, 8.027, 2.838], [2.007, 8.027, 2.838], [-2.007, 4.013, 2.838], [0.0, 4.013, 4.257], [0.0, 8.027, 4.257], [-4.013, 4.013, 4.257], [-4.013, 8.027, 4.257], [0.0, 0.0, 4.257], [0.009, 6.008, 5.687], [-0.015, 10.043, 5.67], [-3.994, 6.009, 5.669], [-4.022, 10.044, 5.689], [0.003, 2.006, 5.709], [-2.047, 2.025, 7.111], [-5.973, 5.998, 7.115], [-2.009, 10.04, 7.106], [-1.998, 6.003, 7.106], [2.006, 6.018, 7.136], [-2.013, 8.018, 8.479], [-5.895, 8.0, 8.534], [1.887, 8.053, 8.531], [-5.98, 4.002, 8.588], [-2.028, 4.016, 8.591], [-0.067, 0.176, 9.883], [0.08, 3.82, 9.898], [-3.927, 7.982, 10.036], [-0.086, 8.086, 10.032], [-4.006, 4.007, 10.207], [0.004, 1.992, 11.608], [-5.144, 5.712, 11.833], [-2.879, 2.296, 11.834], [-2.004, 8.03, 11.966], [-1.602, 10.794, 12.003], [-4.346, 10.998, 12.003], [0.332, 5.044, 12.019], [-2.411, 5.26, 11.991], [1.102, 7.588, 12.239], [-5.105, 8.465, 12.236], [-6.513, 7.066, 13.9], [-1.5, 0.956, 13.908], [-0.814, 6.551, 14.02], [-3.191, 9.513, 14.033], [-4.009, 4.009, 14.0], [-6.797, 4.383, 13.923], [-1.226, 3.642, 13.901], [-3.626, 6.808, 14.015], [-0.387, 9.25, 14.03], [2.021, 6.022, 14.074], [-4.849, 8.4, 16.026], [0.387, 4.812, 15.95], [0.836, 7.657, 16.032], [-2.007, 8.028, 16.101], [-5.617, 2.813, 16.016], [-4.4, 11.252, 15.956], [0.004, 2.016, 15.997], [-2.805, 2.425, 16.022], [-2.398, 5.229, 15.99], [-5.213, 5.612, 16.027], [1.998, 6.024, 18.018], [-6.451, 7.249, 18.034], [-0.388, 9.245, 18.048], [-0.779, 6.391, 18.045], [-6.828, 4.433, 18.036], [-3.244, 9.673, 18.033], [-1.207, 3.623, 18.04], [-1.582, 0.816, 18.031], [-3.618, 6.822, 18.065], [-3.998, 4.016, 18.044], [-4.834, 8.445, 20.073], [0.399, 4.834, 20.143], [0.811, 7.638, 20.059], [-2.035, 8.043, 20.018], [-5.62, 2.797, 20.07], [-4.421, 11.253, 20.075], [-0.012, 2.047, 20.069], [-2.815, 2.415, 20.098], [-2.408, 5.227, 20.089], [-5.212, 5.633, 20.028]]}}, {"contact_face": "(110)", "contact_strains_percent": [0.1, -5.6], "area_angstrom2": 64.4, "formula": "Au42Cu12Ge72", "electron_barrier_eV": 0.65, "hole_barrier_eV": -0.0, "interface_energy_J_per_m2": 0.63, "k_mesh": [6, 2, 1], "largest_force_eV_per_angstrom": 0.028, "relaxation_settled": true, "thickest_mixed_layer_angstrom": 2.0, "contact_atoms": 54, "contact_atoms_over_3.6_angstrom_from_the_semiconductors": 30, "structure_from_the_learned_potential": {"lattice_angstrom": [[4.013, 4.013, 0.0], [-8.027, 8.027, 0.0], [-0.197, 2.536, 39.977]], "species": ["Au", "Au", "Au", "Au", "Au", "Au", "Cu", "Cu", "Cu", "Au", "Au", "Au", "Ge", "Au", "Au", "Au", "Au", "Au", "Au", "Ge", "Ge", "Ge", "Ge", "Ge", "Ge", "Ge", "Ge", "Ge", "Ge", "Ge", "Ge", "Ge", "Ge", "Ge", "Ge", "Ge", "Ge", "Ge", "Ge", "Ge", "Ge", "Ge", "Ge", "Ge", "Ge", "Ge", "Ge", "Ge", "Ge", "Ge", "Ge", "Ge", "Ge", "Ge", "Ge", "Ge", "Ge", "Ge", "Ge", "Ge", "Ge", "Ge", "Ge", "Ge", "Ge", "Ge", "Ge", "Ge", "Ge", "Ge", "Ge", "Ge", "Ge", "Ge", "Ge", "Ge", "Ge", "Ge", "Ge", "Ge", "Ge", "Ge", "Ge", "Ge", "Ge", "Ge", "Ge", "Ge", "Ge", "Au", "Au", "Au", "Au", "Au", "Au", "Ge", "Au", "Au", "Au", "Cu", "Cu", "Cu", "Au", "Au", "Au", "Au", "Au", "Au", "Cu", "Cu", "Cu", "Au", "Au", "Au", "Au", "Au", "Au", "Au", "Au", "Au", "Cu", "Cu", "Cu", "Au", "Au", "Au"], "cartesian_positions_angstrom": [[-0.552, 2.524, -17.77], [-3.938, 9.747, -17.777], [-5.892, 7.765, -17.784], [-3.086, 5.08, -17.654], [1.431, 4.452, -17.652], [-1.16, 7.101, -17.514], [3.894, 4.103, -16.441], [-1.547, 9.489, -16.323], [1.263, 6.699, -16.228], [-3.65, 7.389, -16.168], [1.712, 2.05, -16.158], [-0.684, 5.044, -15.694], [-0.53, 2.512, -15.046], [-3.811, 10.002, -14.934], [-3.31, 4.809, -14.866], [2.092, 4.464, -14.567], [-5.862, 7.864, -14.409], [-1.894, 7.944, -14.118], [-0.232, 3.984, -13.04], [-3.971, 11.956, -12.957], [-3.978, 7.994, -12.745], [-3.968, 4.031, -12.611], [-0.001, 2.015, -11.541], [0.03, 5.882, -11.453], [-4.024, 10.039, -11.367], [-3.989, 6.043, -11.251], [2.039, 5.991, -10.027], [1.963, 2.022, -10.005], [-1.929, 6.049, -9.933], [-2.029, 10.055, -9.913], [-1.985, 3.995, -8.571], [2.012, 4.017, -8.556], [-6.035, 8.066, -8.527], [-1.989, 8.043, -8.496], [0.007, 4.011, -7.124], [-3.98, 4.016, -7.108], [4.002, 4.018, -7.105], [-4.019, 8.035, -7.104], [-0.0, 2.013, -5.683], [0.002, 6.017, -5.687], [-4.01, 6.023, -5.682], [-4.012, 10.039, -5.679], [-2.007, 10.033, -4.257], [2.007, 2.007, -4.257], [2.007, 6.02, -4.257], [-2.007, 6.02, -4.257], [-6.02, 8.027, -2.838], [2.007, 4.013, -2.838], [-2.007, 4.013, -2.838], [-2.007, 8.027, -2.838], [0.0, 8.027, -1.419], [-4.013, 8.027, -1.419], [4.013, 4.013, -1.419], [0.0, 4.013, -1.419], [-4.013, 6.02, 0.0], [-4.013, 10.033, 0.0], [0.0, 2.007, 0.0], [0.0, 6.02, 0.0], [2.007, 6.02, 1.419], [-2.007, 6.02, 1.419], [-2.007, 10.033, 1.419], [2.007, 2.007, 1.419], [-2.007, 4.013, 2.838], [-2.007, 8.027, 2.838], [-6.02, 8.027, 2.838], [2.007, 4.013, 2.838], [4.013, 4.013, 4.257], [0.0, 4.013, 4.257], [0.0, 8.027, 4.257], [-4.013, 8.027, 4.257], [0.007, 2.004, 5.682], [-0.025, 6.02, 5.684], [-4.021, 6.023, 5.692], [-4.003, 10.033, 5.68], [1.995, 6.009, 7.081], [-6.004, 10.001, 7.103], [-2.027, 6.038, 7.135], [-2.012, 10.037, 7.128], [2.038, 3.992, 8.496], [-2.067, 3.994, 8.514], [-2.042, 8.054, 8.583], [-5.987, 8.019, 8.58], [-0.007, 3.992, 9.845], [-8.018, 8.024, 9.966], [-4.048, 4.14, 10.006], [-4.015, 8.016, 10.098], [-0.009, 6.012, 11.197], [-0.054, 2.046, 11.356], [-4.056, 10.099, 11.533], [-3.802, 6.044, 11.578], [-2.132, 2.258, 12.76], [1.861, 2.165, 12.999], [-2.095, 9.541, 13.117], [-0.679, 5.182, 13.432], [3.796, 4.08, 13.482], [-3.462, 7.461, 13.618], [-3.333, 4.85, 14.108], [-5.718, 7.948, 14.701], [-0.327, 2.645, 14.778], [-1.261, 7.296, 14.795], [1.569, 4.57, 14.9], [-3.895, 9.944, 14.964], [-2.838, 2.942, 16.09], [-5.41, 5.549, 16.171], [-0.914, 4.958, 16.234], [-0.046, 0.269, 16.335], [1.919, 2.248, 16.348], [-3.442, 7.484, 16.314], [-3.125, 5.242, 17.79], [-5.742, 7.909, 17.803], [-0.466, 2.635, 17.756], [-1.071, 7.292, 17.744], [-3.722, 9.929, 17.782], [1.555, 4.658, 17.743], [-2.78, 2.954, 19.255], [-0.786, 4.962, 19.241], [-5.418, 5.602, 19.278], [-3.399, 7.606, 19.3], [-0.077, 0.254, 19.265], [1.93, 2.264, 19.267], [-1.071, 7.331, 20.755], [-3.711, 9.928, 20.787], [1.568, 4.645, 20.72], [-3.123, 5.279, 20.8], [-5.733, 7.902, 20.799], [-0.446, 2.621, 20.734]]}, "structure_relaxed_in_r2scan": {"lattice_angstrom": [[4.013, 4.013, 0.0], [-8.027, 8.027, 0.0], [-0.146, 2.537, 39.922]], "species": ["Au", "Au", "Au", "Au", "Au", "Au", "Cu", "Cu", "Cu", "Au", "Au", "Au", "Ge", "Au", "Au", "Au", "Au", "Au", "Au", "Ge", "Ge", "Ge", "Ge", "Ge", "Ge", "Ge", "Ge", "Ge", "Ge", "Ge", "Ge", "Ge", "Ge", "Ge", "Ge", "Ge", "Ge", "Ge", "Ge", "Ge", "Ge", "Ge", "Ge", "Ge", "Ge", "Ge", "Ge", "Ge", "Ge", "Ge", "Ge", "Ge", "Ge", "Ge", "Ge", "Ge", "Ge", "Ge", "Ge", "Ge", "Ge", "Ge", "Ge", "Ge", "Ge", "Ge", "Ge", "Ge", "Ge", "Ge", "Ge", "Ge", "Ge", "Ge", "Ge", "Ge", "Ge", "Ge", "Ge", "Ge", "Ge", "Ge", "Ge", "Ge", "Ge", "Ge", "Ge", "Ge", "Ge", "Au", "Au", "Au", "Au", "Au", "Au", "Ge", "Au", "Au", "Au", "Cu", "Cu", "Cu", "Au", "Au", "Au", "Au", "Au", "Au", "Cu", "Cu", "Cu", "Au", "Au", "Au", "Au", "Au", "Au", "Au", "Au", "Au", "Cu", "Cu", "Cu", "Au", "Au", "Au"], "cartesian_positions_angstrom": [[-0.598, 2.509, -17.731], [-3.977, 9.757, -17.749], [-5.919, 7.756, -17.767], [-3.091, 5.084, -17.645], [1.4, 4.452, -17.631], [-1.162, 7.107, -17.473], [3.89, 4.096, -16.399], [-1.574, 9.492, -16.32], [1.236, 6.708, -16.198], [-3.665, 7.397, -16.176], [1.677, 2.062, -16.155], [-0.713, 5.074, -15.639], [-0.568, 2.551, -14.982], [-3.831, 9.98, -14.894], [-3.357, 4.827, -14.862], [2.124, 4.446, -14.513], [-5.826, 7.843, -14.39], [-1.92, 7.89, -14.098], [-0.214, 4.005, -13.0], [-3.91, 11.948, -12.948], [-3.963, 7.975, -12.708], [-3.99, 3.996, -12.618], [0.018, 2.013, -11.513], [0.044, 5.882, -11.41], [-4.005, 10.033, -11.367], [-3.991, 5.997, -11.253], [2.052, 5.991, -10.005], [1.984, 2.026, -9.994], [-1.932, 6.042, -9.928], [-2.021, 10.052, -9.902], [-1.984, 3.995, -8.557], [2.026, 4.015, -8.539], [-6.033, 8.061, -8.524], [-1.991, 8.033, -8.498], [0.012, 4.011, -7.119], [-3.985, 4.013, -7.108], [4.012, 4.02, -7.096], [-4.016, 8.035, -7.103], [-0.0, 2.015, -5.68], [0.002, 6.016, -5.686], [-4.011, 6.022, -5.684], [-4.011, 10.037, -5.678], [-2.007, 10.033, -4.257], [2.007, 2.007, -4.257], [2.007, 6.02, -4.257], [-2.007, 6.02, -4.257], [-6.02, 8.027, -2.838], [2.007, 4.013, -2.838], [-2.007, 4.013, -2.838], [-2.007, 8.027, -2.838], [0.0, 8.027, -1.419], [-4.013, 8.027, -1.419], [4.013, 4.013, -1.419], [0.0, 4.013, -1.419], [-4.013, 6.02, 0.0], [-4.013, 10.033, 0.0], [0.0, 2.007, 0.0], [0.0, 6.02, 0.0], [2.007, 6.02, 1.419], [-2.007, 6.02, 1.419], [-2.007, 10.033, 1.419], [2.007, 2.007, 1.419], [-2.007, 4.013, 2.838], [-2.007, 8.027, 2.838], [-6.02, 8.027, 2.838], [2.007, 4.013, 2.838], [4.013, 4.013, 4.257], [0.0, 4.013, 4.257], [0.0, 8.027, 4.257], [-4.013, 8.027, 4.257], [0.001, 2.003, 5.682], [-0.024, 6.02, 5.688], [-4.028, 6.022, 5.691], [-4.015, 10.031, 5.676], [1.994, 6.015, 7.085], [-6.01, 10.001, 7.102], [-2.031, 6.036, 7.13], [-2.028, 10.035, 7.116], [2.021, 3.991, 8.489], [-2.072, 3.996, 8.514], [-2.062, 8.054, 8.573], [-6.009, 8.012, 8.573], [-0.015, 4.029, 9.852], [-8.04, 8.021, 9.962], [-4.066, 4.141, 9.974], [-4.04, 8.017, 10.081], [0.001, 6.041, 11.212], [-0.075, 2.049, 11.321], [-4.118, 10.108, 11.536], [-3.815, 6.023, 11.559], [-2.108, 2.329, 12.736], [1.818, 2.199, 12.982], [-2.127, 9.552, 13.078], [-0.641, 5.166, 13.436], [3.808, 4.109, 13.455], [-3.447, 7.429, 13.576], [-3.311, 4.832, 14.089], [-5.702, 7.949, 14.714], [-0.325, 2.64, 14.795], [-1.246, 7.286, 14.782], [1.584, 4.571, 14.905], [-3.907, 9.96, 14.931], [-2.847, 2.938, 16.075], [-5.4, 5.557, 16.172], [-0.916, 4.954, 16.237], [-0.032, 0.266, 16.324], [1.924, 2.262, 16.35], [-3.42, 7.515, 16.29], [-3.119, 5.255, 17.77], [-5.733, 7.909, 17.767], [-0.466, 2.637, 17.734], [-1.064, 7.286, 17.74], [-3.716, 9.932, 17.762], [1.573, 4.672, 17.732], [-2.766, 2.962, 19.241], [-0.762, 4.96, 19.233], [-5.412, 5.594, 19.258], [-3.406, 7.611, 19.269], [-0.065, 0.253, 19.248], [1.944, 2.262, 19.249], [-1.05, 7.32, 20.732], [-3.685, 9.922, 20.783], [1.581, 4.643, 20.722], [-3.108, 5.286, 20.765], [-5.727, 7.887, 20.78], [-0.427, 2.623, 20.716]]}}], "notes_on_the_results": {"notes": ["at hole barriers under 0.02 eV the Fermi level is inside r²SCAN's own valence band, whose holes may hold the barrier up", "in 2 of its 3 cells the two crystals have mixed, so the interface isn't abrupt: the barrier there is that of the mixed layer found, and not of the contact's own crystal and face, and the interface energy includes the heat of that reaction, as far as this thin cell and short search let it go"]}, "run_times": ["structure search with the learned potential PET-MAD, 3 runs (126 to 149 atoms): 598 to 884 s each on 16 vCPUs (AMD EPYC).", "r²SCAN relaxation in our DFT code, 3 runs (126 to 149 atoms): 170 to 347 s each on 16 vCPUs (AMD EPYC).", "r²SCAN single point in our DFT code (128 atoms): 1,550 s on 16 vCPUs (AMD EPYC).", "r²SCAN single point in our DFT code (149 atoms): 206 s on 60 vCPUs (AMD EPYC).", "r²SCAN single point in our DFT code (126 atoms): 356 s on 16 vCPUs (Intel Xeon)."]}